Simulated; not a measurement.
{"formula": "ScSb3Te6", "space_group": "R-3m", "property": "core-level binding energy in X-ray photoemission", "of": {"line": "Te 3d5/2"}, "method": {"name": "HSE06 without the valence electrons' spin–orbit coupling, with a core electron taken out of one atom in a supercell of 80 atoms, and the valence electrons relaxed (ΔSCF)", "program": "dft", "known_error": "In our tests without moments, this calculation in HSE06 put 15 measured lines of elements past Ti too low by 0.4 to 2.8 eV, so only differences between one element's crystals should be set against measurements."}, "notes": ["The hole leaves the supercell charged. The DFT code adds 0.07 eV for its periodic images, with the electrons' permittivity of 13.6 to 25.1 that it gives in r²SCAN.", "Counted from the valence band's top, an energy tells as much of that top as of the atom's charge, and a spectrum that is counted from the Fermi level would lie higher.", "If the valence band's top is mainly of the p states of Te, spin–orbit coupling would raise it, and the energy with it, by tenths of an eV.", "The sites of Te are numbered as the structure lists them, and a value without a site is the mean over its atoms.", "The energies are the calculation's own, with no measured line to set their scale. In the supercell, the DFT code's search for a lower state of the electrons was off. Satellites, vibrations and surfaces are left out.", "The remaining notes are on the crystal's structure and ground state.", "Without spin–orbit coupling, a narrow gap in r²SCAN+rVV10 of a compound of Sb, Te, Hg or Tl can be too wide as well as too narrow."], "structure": {"cell": {"a": 8.486, "c": 31.159}, "sites": [["Sc", "6c", 0, 0, 0.3897], ["Sb", "18h", 0.166, 0.834, 0.9348], ["Te", "3a", 0, 0, 0], ["Te", "6c", 0, 0, 0.2133], ["Te", "9e", 0.5, 0, 0], ["Te", "18h", 0.1575, 0.8425, 0.5524]], "relaxed_in": "r²SCAN+rVV10", "starting_structure": "an ordered model of a disordered alloy, made by putting other elements into a structure from the Materials Project or the Crystallography Open Database and relaxing it with the learned potential PET-OMat"}, "values": {"binding_energy_from_the_valence_band_top_eV": 569.05, "binding_energy_from_the_valence_band_top_by_site_eV": {"Te1": 568.9, "Te2": 569.03, "Te3": 569.12, "Te4": 569.05}, "counted_from": "the valence band's top"}, "ground_state": {"method": "r²SCAN+rVV10", "program": "dft", "energy_above_hull_meV_per_atom": 8, "magnetic_order": "none"}, "notes_on_the_results": {"notes": ["The same calculation in plain r²SCAN gives a mean of 571.87 eV. Part of that difference is the core's own, and alike in all of the element's crystals."]}, "run_times": {"this_property": ["HSE06 single point (20 atoms, 16 k-points): 49 s on 16 vCPUs (AMD EPYC).", "r²SCAN DFPT permittivity and Born charges with their ground state (20 atoms, 108 k-points, 256-point k-mesh for the density and further k-points of its own for the field's response): 7.6 min on 16 vCPUs (AMD EPYC).", "pydefect, image-charge correction: 2 s on 4 vCPUs (AMD EPYC).", "HSE06 ΔSCF core-level binding energy from a ground state and a spin-polarised core-hole run, 4 runs (80 atoms, 4 k-points): 50 min to 2.2 h each on 32 vCPUs, summing to 5.6 h.", "r²SCAN+rVV10 single point (20 atoms, 16 k-points): 12 s on 4 vCPUs (AMD EPYC).", "r²SCAN single point (20 atoms, 16 k-points): 10 s on 4 vCPUs (AMD EPYC).", "r²SCAN ΔSCF core-level binding energy from a ground state and a spin-polarised core-hole run, 4 runs (80 atoms, 4 k-points): 3.5 to 6.2 min each on 16 vCPUs (AMD EPYC), summing to 20 min.", "Together these used 187 vCPU-hours."]}}